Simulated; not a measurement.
{"formula": "CuGaO2", "space_group": "R-3m", "property": "large polarons", "method": {"name": "r²SCAN, by Fröhlich's model and Feynman's solution of it, from the band masses, the Born charges and the vibrations at Γ", "program": "dft", "known_error": "In our tests on six simple semiconductors and halides, the electrons' coupling lay within 20% of the value that follows from measurements in five (listed by Devreese, arXiv:cond-mat/0004497) and was half of it in CuCl (whose measured phonon we took from memory), and holes, edges of d or f bands and compounds of Pb, Bi or Po weren't tested."}, "notes": ["Masses are in electron masses, at the polar phonons' energy from each band edge, and α is the Fröhlich coupling. The model leaves out short-range forces, which can trap a carrier whatever its α.", "Here k is in the reciprocal vectors of the cell that is given.", "The remaining notes are on the crystal's structure and ground state.", "r²SCAN puts Cu's and Ag's filled d levels too high, so such a compound's gap is typically 0.8 to 1.5 eV too narrow, and can close."], "caution": "Some of these results are doubtful; see the notes after them.", "structure": {"cell": {"a": 2.966, "c": 17.148}, "sites": [["Cu", "3a", 0, 0, 0], ["Ga", "3b", 0, 0, 0.5], ["O", "6c", 0, 0, 0.1079]], "relaxed_in": "r²SCAN", "starting_structure": "a calculated one from the Materials Project"}, "values": {"electron_frohlich_coupling": 0.79, "electron_polaron_binding_meV": 56, "electron_polaron_mass_m_e": 0.57, "hole_frohlich_coupling": null, "hole_polaron_binding_meV": null, "hole_polaron_mass_m_e": null, "mean_longitudinal_polar_phonon_meV": 71}, "ground_state": {"method": "r²SCAN", "program": "dft", "energy_above_hull_meV_per_atom": 0, "magnetic_order": "none"}, "notes_on_the_results": {"notes": ["ε∞ is 5.47 and ε₀ is 9.82, and 1/ε∞ − 1/ε₀, as a mean over directions, is 0.0802. The longitudinal polar modes that screen most lie between 57 and 91 meV.", "Electrons, at Γ: the conductivity mass is 0.49, and α uses ⟨√m⟩² = 0.50. Summed over the polar modes, α is 0.79, and with a mean phonon of 71 meV the length √(ħ/2mω) is 10.4 Å. The polaron is bound by 56.3 meV, and its mass is 0.57.", "Holes, at a point near k = (0.14, 0.43, 1): their bands are flat in some direction, so they have no mass, and the model doesn't apply.", "With so narrow a calculated gap, ε∞ and a light band's mass can be far off, and the polarons' values with them."]}, "run_times": {"this_property": ["r²SCAN DFPT Γ-point phonons, permittivity and Born charges with their ground state (4 atoms, 432 k-points, 576-point k-mesh for the field's response in a reduced basis): 3.6 min on 4 vCPUs (Intel Xeon).", "r²SCAN single point with band energies, 5 runs (4 atoms, 256 k-points): from 2 s (bands at 56 k-points) to 3 s (bands at 196 k-points) on 4 vCPUs (Intel Xeon), summing to 11 s.", "Together these used 15 vCPU-minutes."]}}